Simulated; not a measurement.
{"formula": "La3CoWO6S3", "space_group": "P6_3/m", "property": "point defect", "of": {"defect": "S vacancy"}, "method": {"name": "r²SCAN supercell at one k-point, searched from several starting structures in PBEsol, corrected for its size, and set against HSE06's band edges", "program": "VASP 6.6.1, with our DFT code for the band edges and the permittivity, and pydefect 0.10.1 for the correction", "known_error": "Seven anion vacancies' levels were 0.6 eV from measured ones on average; formation energies were 0.5 eV off for Schottky and Frenkel pairs, nearly all in halides, and a like calculation of neutral oxygen vacancies was 0.8 eV off."}, "notes": ["Charges from +2 to 0 were calculated, in a supercell of 84 atoms whose images lie 10.9 Å apart. There, at one mean-value k-point, away from Γ, VASP relaxed seven defect structures with PBEsol, and then, with r²SCAN, the best at each charge that the defect held. A relaxation stops, often at its first step in the second functional, once it is predicted to gain under 4 meV more in the first or 8 meV in the second, and that gain is counted. One that runs out of steps may have up to 50 meV left. The size correction (after Kumagai and Oba) uses a static permittivity of 22 to 25 by axis.", "The remaining notes are on the crystal's structure and ground state.", "The gap in r²SCAN is typically 20 to 30% too narrow, by our tests."], "structure": {"cell": {"a": 9.385, "c": 5.539}, "sites": [["La", "6h", 0.4055, 0.09, 0.25], ["Co", "2b", 0, 0, 0], ["W", "2c", "1/3", "2/3", 0.25], ["O", "12i", 0.1626, 0.5265, 0.0259], ["S", "6h", 0.0441, 0.8318, 0.25]], "relaxed_in": "r²SCAN", "starting_structure": "a calculated one from the Alexandria database"}, "values": {"host_band_gap_eV": 1.98, "stable_charges": [2, 1, 0], "further_charges_may_be_stable": true, "transition_levels": [{"charges": "+2/+1", "above_valence_band_eV": 0.34, "below_conduction_band_eV": 1.64}, {"charges": "+1/0", "above_valence_band_eV": 1.08, "below_conduction_band_eV": 0.9}], "formation_energy_with_fermi_level_at_valence_band_top_eV": {"+2": -0.86, "+1": -0.52, "0": 0.56}, "formation_energy_with_fermi_level_in_mid_gap_eV": 0.47, "growth_for_these_energies": {"favours_the_defect": "most", "chemical_potentials_from_elements_at_0_K_eV": {"S": -1.06}, "in_equilibrium_with": ["elemental Co", "solid WS₂ from the Materials Project", "solid La₂O₂S from the Materials Project", "solid La₂WO₆ from the Materials Project"]}, "opposite_growth": {"chemical_potentials_from_elements_at_0_K_eV": {"S": 0.0}, "in_equilibrium_with": ["elemental S"], "adds_to_formation_energy_eV": 1.06}, "unpaired_electrons": {"+2": 0, "+1": null, "0": 2}, "capture_of_a_carrier": {"charge_before": 0, "captures": "hole", "zero_phonon_line_eV": 1.08, "relaxation_energy_eV": 0.26, "mean_phonon_energy_meV": 28, "huang_rhys_factor": 9.5, "classical_barrier_to_nonradiative_capture_eV": 0.64, "emission_peak_if_radiative_eV": 0.82, "emission_width_at_300_K_eV": 0.29}}, "ground_state": {"method": "r²SCAN", "program": "our DFT code", "energy_above_hull_meV_per_atom": 0, "magnetic_order": "none"}, "notes_on_the_results": {"notes": ["Aligned by the mean electrostatic potential, HSE06's valence-band top lies 0.27 eV below r²SCAN's, and its conduction-band bottom 0.44 eV above r²SCAN's, whose gap is 1.26 eV with the supercell's settings. These values leave out spin–orbit coupling, which hardly changes the ground state's gap. Unless it is said below, a deep level stays put while those edges move, so its depth changes by that edge's shift.", "At a charge of +2, its 2 nearest Co (at first 2.29 Å away) move about 0.15 Å outwards. At a charge of +1, with three unpaired electrons and 87% of the atoms' spin on two Co, its 2 nearest Co (at first 2.29 Å away) move about 0.05 Å outwards. At a charge of 0, with two unpaired electrons and 83% of the atoms' spin on two Co, its 2 nearest Co (at first 2.29 Å away) move about 0.1 Å outwards.", "At a charge of 0 the defect can capture a hole from the valence-band top, which frees 1.08 eV. The atoms then move, by 1.5 amu^½ Å in mass-weighted distance, and give 0.26 eV to phonons, so the emission peaks at 0.82 eV. Of that relaxation, 0.15 eV is the correction for the cell's size, mostly for the ions' polarisation beyond it. The motion and its forces are only those within the cell. By the forces that set off that motion, the phonons' mean energy is 28 meV, and so the Huang–Rhys factor is 9.5. That makes the band 0.20 eV wide at half its height in the cold, and 0.29 eV at 300 K. The two states' parabolas cross 0.64 eV up, which is the classical barrier to capture without light. Any error in HSE06's gap passes into these energies. Stiff modes rule the phonons' mean energy, so the Huang–Rhys factor is a lower bound. The hole is taken from its band's edge, though by this method it first traps itself in this crystal, by 0.32 eV, which would lower the zero-phonon line by as much. In our tests in GaN, this method's emission peaks were 0.15 to 0.9 eV too low.", "The spin isn't settled, since with one unpaired electron the charge of +1 lies only about 0.08 eV higher than with three. No run was made at a negative charge, since the search stops where PBEsol shows no level of the defect's own for more electrons, so such a state isn't ruled out.", "O₂ is taken as no richer than at 1000 K and 1 bar, and all else is at 0 K. With the Fermi level less than 0.52 eV above the valence-band top its energy is below zero, so it would form until it had pushed the Fermi level back.", "By this method, the last hole at a charge of +2 is bound hardly more deeply, if at all, than one that traps itself in the perfect crystal, which gains 0.32 eV with its self-interaction avoided. So it may belong or pass to the host, and that charge may not be stable. Each charge's spin was chosen at a k-point that splits degenerate levels, and in PBEsol unless another came close there, so a higher one may be the true one. The host's Co may turn high-spin beside a defect, which wasn't sought, so lower states may have been missed. HSE06 may make the gap of a non-magnetic compound of Co far too wide, as it does pyrite's by over 1 eV, so levels may lie nearer one edge or both than is given. The edges' error also passes into the formation energies of charged states, and of those with a shallow or localised carrier."]}, "run_times": {"this_property": ["Our DFT code, HSE06 single point with band energies (28 atoms, 45 k-points, bands at 3 k-points): 6.4 min on 16 vCPUs (AMD EPYC).", "Our DFT code, r²SCAN single point with band energies (28 atoms, 54 k-points, bands at 4 k-points): 25 s on 4 vCPUs (AMD EPYC).", "Our DFT code, r²SCAN DFPT Γ-point phonons, permittivity and Born charges with their ground state (28 atoms, 96 k-points, further k-points of its own for the field's response): 2.5 min on 16 vCPUs (AMD EPYC).", "pydefect, finite-size charge corrections, 9 runs: 2 to 4 s each on 4 vCPUs, summing to 20 s.", "Its runs, timed or not, include those on the perfect crystal, and any on an element, but not those behind its hull of competing phases."]}}